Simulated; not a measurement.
{"formula": "Cs2HgSe2", "space_group": "Pbam", "property": "infrared spectrum", "method": {"name": "r²SCAN+rVV10, from the harmonic vibrations at Γ and the Born charges, with the response to a field in r²SCAN", "program": "dft", "known_error": "In our tests of r²SCAN on 200 measured infrared and Raman lines of 41 crystals, half of the frequencies were within 1.6% and nine in ten within 7%, soft ones worst, but no intensity was compared with a measurement."}, "notes": ["By symmetry, the optical modes are 4Ag + 4B1g + 2B2g + 2B3g, seen in Raman spectra alone; 2B1u + 5B2u + 5B3u, seen in infrared spectra alone; and 3Au, seen in neither.", "Only a few kinds of bond are examined in naming a mode's motion, so it may also stretch others.", "The lines are at their harmonic, transverse frequencies. Stability away from Γ wasn't calculated. Intensities are areas, averaged over directions and for a mole of the formula as it's written. A relative one has the largest as 100, and is null where symmetry forbids the line. Brackets give the direction of the field that is absorbed. Only the main shares of the kinetic energy are given.", "The values leave out spin–orbit coupling.", "The remaining notes are on the crystal's structure and ground state.", "The gap in r²SCAN+rVV10 is typically 20 to 30% too narrow, by our tests."], "structure": {"cell": {"a": 8.221, "b": 10.265, "c": 4.734}, "sites": [["Cs", "4g", 0.1057, 0.3314, 0], ["Hg", "2b", 0, 0, 0.5], ["Se", "4h", 0.2282, 0.5933, 0.5]], "relaxed_in": "r²SCAN+rVV10", "starting_structure": "a measured one from the Crystallography Open Database"}, "values": {"infrared_active_lines": 12, "strongest_line_cm-1": 259, "its_intensity_km_per_mol": 126, "total_intensity_km_per_mol": 319, "highest_polar_longitudinal_frequency_cm-1": 272, "lines": [{"frequency_cm-1": 27, "symmetry": "B2u (∥ b)", "relative_intensity": 1, "raman_active": false, "kinetic_energy": "Hg 53%, Se 30%, Cs 17%", "motion": "shifts HgSe₂ groups"}, {"frequency_cm-1": 31, "symmetry": "Ag", "relative_intensity": null, "raman_active": true, "kinetic_energy": "Cs 69%, Se 31%"}, {"frequency_cm-1": 36, "symmetry": "B3g", "relative_intensity": null, "raman_active": true, "kinetic_energy": "Cs 75%, Se 25%"}, {"frequency_cm-1": 38, "symmetry": "B3u (∥ a)", "relative_intensity": 0, "raman_active": false, "kinetic_energy": "Hg 89%", "motion": "shifts HgSe₂ groups"}, {"frequency_cm-1": 39, "symmetry": "Au", "relative_intensity": null, "raman_active": false, "kinetic_energy": "Hg 87%", "motion": "shifts HgSe₂ groups"}, {"frequency_cm-1": 44, "symmetry": "B2g", "relative_intensity": null, "raman_active": true, "kinetic_energy": "Cs 82%, Se 18%"}, {"frequency_cm-1": 48, "symmetry": "Ag", "relative_intensity": null, "raman_active": true, "kinetic_energy": "Cs 74%, Se 26%"}, {"frequency_cm-1": 50, "symmetry": "B1g", "relative_intensity": null, "raman_active": true, "kinetic_energy": "Cs 91%"}, {"frequency_cm-1": 51, "symmetry": "Au", "relative_intensity": null, "raman_active": false, "kinetic_energy": "Cs 98%"}, {"frequency_cm-1": 52, "symmetry": "B1u (∥ c)", "relative_intensity": 5, "raman_active": false, "kinetic_energy": "Hg 63%, Cs 36%"}, {"frequency_cm-1": 52, "symmetry": "B3u (∥ a)", "relative_intensity": 17, "raman_active": false, "kinetic_energy": "Cs 64%, Hg 22%"}, {"frequency_cm-1": 54, "symmetry": "B2u (∥ b)", "relative_intensity": 5, "raman_active": false, "kinetic_energy": "Hg 57%, Cs 38%"}, {"frequency_cm-1": 58, "symmetry": "B3u (∥ a)", "relative_intensity": 2, "raman_active": false, "kinetic_energy": "Cs 88%"}, {"frequency_cm-1": 63, "symmetry": "B2u (∥ b)", "relative_intensity": 0, "raman_active": false, "kinetic_energy": "Cs 83%"}, {"frequency_cm-1": 70, "symmetry": "B2g", "relative_intensity": null, "raman_active": true, "kinetic_energy": "Se 82%, Cs 18%", "motion": "turns HgSe₂ groups"}, {"frequency_cm-1": 72, "symmetry": "B3g", "relative_intensity": null, "raman_active": true, "kinetic_energy": "Se 75%, Cs 25%", "motion": "turns HgSe₂ groups"}, {"frequency_cm-1": 75, "symmetry": "B1g", "relative_intensity": null, "raman_active": true, "kinetic_energy": "Cs 64%, Se 36%"}, {"frequency_cm-1": 87, "symmetry": "Au", "relative_intensity": null, "raman_active": false, "kinetic_energy": "Se 88%", "motion": "bends HgSe₂ groups"}, {"frequency_cm-1": 91, "symmetry": "Ag", "relative_intensity": null, "raman_active": true, "kinetic_energy": "Cs 57%, Se 43%"}, {"frequency_cm-1": 93, "symmetry": "B1g", "relative_intensity": null, "raman_active": true, "kinetic_energy": "Se 55%, Cs 45%", "motion": "turns HgSe₂ groups"}, {"frequency_cm-1": 94, "symmetry": "B1u (∥ c)", "relative_intensity": 47, "raman_active": false, "kinetic_energy": "Se 73%, Cs 21%", "motion": "bends HgSe₂ groups"}, {"frequency_cm-1": 94, "symmetry": "B2u (∥ b)", "relative_intensity": 43, "raman_active": false, "kinetic_energy": "Se 76%, Cs 20%", "motion": "bends HgSe₂ groups"}, {"frequency_cm-1": 99, "symmetry": "B3u (∥ a)", "relative_intensity": 12, "raman_active": false, "kinetic_energy": "Se 90%", "motion": "bends HgSe₂ groups"}, {"frequency_cm-1": 206, "symmetry": "Ag", "relative_intensity": null, "raman_active": true, "kinetic_energy": "Se 100%", "motion": "stretches Hg–Se symmetrically"}, {"frequency_cm-1": 209, "symmetry": "B1g", "relative_intensity": null, "raman_active": true, "kinetic_energy": "Se 100%", "motion": "stretches Hg–Se symmetrically"}, {"frequency_cm-1": 256, "symmetry": "B2u (∥ b)", "relative_intensity": 20, "raman_active": false, "kinetic_energy": "Se 56%, Hg 44%", "motion": "stretches Hg–Se antisymmetrically"}, {"frequency_cm-1": 259, "symmetry": "B3u (∥ a)", "relative_intensity": 100, "raman_active": false, "kinetic_energy": "Se 57%, Hg 43%", "motion": "stretches Hg–Se antisymmetrically"}]}, "ground_state": {"method": "r²SCAN+rVV10", "program": "dft", "energy_above_hull_meV_per_atom": 0, "magnetic_order": "none"}, "notes_on_the_results": {"notes": ["The Born charges, as means over directions and each element's atoms, are 1.25 for Cs, 0.80 for Hg and −1.65 for Se. A line's dipole needn't follow from the mean Born charges, since their principal values run from −0.09 to 2.45 for Hg and from −2.35 to −1.28 for Se."]}, "run_times": {"this_property": ["r²SCAN+rVV10 finite-difference Γ-point phonons with their ground state (10 atoms, 40 k-points): 51 s on 16 vCPUs (AMD EPYC).", "r²SCAN DFPT permittivity and Born charges with their ground state (10 atoms, 40 k-points, further k-points of its own for the field's response): 29 s on 16 vCPUs (Intel Xeon).", "Together these used 21 vCPU-minutes."]}}